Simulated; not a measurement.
{"formula": "CsPbCl3", "space_group": "Pnma", "property": "band gap", "method": {"name": "HSE06, without phonons or spin–orbit coupling, but for the values that name the coupling", "program": "dft", "known_error": "In our tests on 56 compounds of Tl, Pb or Bi, HSE06 without spin–orbit coupling missed the measured gap by 0.5 eV on average, and was usually too wide."}, "notes": ["The change that spin–orbit coupling makes to the gap is from HSE06 made self-consistent with it.", "If this is a halide perovskite, its gap with the coupling is far too narrow: in our tests by 0.5 eV with germanium, and in static cubic cells by 1.1 to 2.1 with tin and 1.5 with lead."], "values": {"band_gap_eV": 3.13, "gap_type": "direct", "valence_top_at": "Γ", "conduction_bottom_at": "Γ", "least_direct_gap_eV": 3.13, "band_gap_with_spin_orbit_eV": 1.96, "least_direct_gap_with_spin_orbit_eV": 1.96}, "structure": {"cell": {"a": 8.013, "b": 11.23, "c": 7.682}, "sites": [["Cs", "4c", 0.0592, 0.25, 0.4824], ["Pb", "4a", 0, 0, 0], ["Cl", "4c", 0.4925, 0.25, 0.5655], ["Cl", "8d", 0.2011, 0.5343, 0.6971]], "relaxed_in": "r²SCAN+rVV10", "starting_structure": "a calculated one from the Open Quantum Materials Database"}, "ground_state": {"method": "r²SCAN+rVV10", "program": "dft", "energy_above_hull_meV_per_atom": 10, "band_gap_eV": 2.73, "band_gap_with_spin_orbit_eV": 1.59, "magnetic_order": "none"}, "run_times": {"this_property": ["HSE06 single point with band energies (20 atoms, 18 k-points, bands at 3 k-points): 44 s on 32 vCPUs (AMD EPYC).", "HSE06 single point (20 atoms, 8 k-points): 23 s on 16 vCPUs (AMD EPYC).", "HSE06+SOC single point (20 atoms, 8 k-points): 2.0 min on 16 vCPUs (AMD EPYC).", "Together these used 62 vCPU-minutes."]}}